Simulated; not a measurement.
{"material": "amorphous SiO₂/largely crystalline HfO₂ with an oxide layer of Sn", "family": "dipole layers between amorphous silica and largely crystalline hafnia", "design": {"dopant": "Sn", "codopant": null, "share": 50}, "added_cations_1e14_per_cm2": {"Sn": 7.26}, "method": "Learned potentials made this structure. NEP89 quenched the two films, and PET-MAD relaxed them, and then, with every mass set to 25 u, melted the middle of the stack at 5000 K, held it at 3200 K for 4.5 ps, cooled it to 1400 K in 9 ps and then to 100 K, and relaxed it. r²SCAN at 500 eV (PAW, Γ point, dipole correction) then relaxed it for up to 12 steps, towards 0.12 eV/Å. Atoms tagged 0 stayed where the potentials put them, and those tagged 2 moved as one body. The undoped stacks' and crystalline oxides' values were calculated beforehand in the DFT code, with the same PAW files. A threshold shift is the vacuum step of a blank, which is the same stack with a layer of HfO₂, less this stack's.", "check_against_measurements": "This method missed its check: for six elements, differences between mean shifts were 0.32 V off, where 0.25 was allowed and predicting no change gives 0.44. That supports a large change's direction, and not its size. The other quantities are unchecked. No measured shift was compared for Sn.", "limits": "There is no silicon channel, gate metal or fixed charge, and the layer was put at the interface by hand. The potentials have no explicit long-range electrostatics. PET-MAD's energies favour large dipoles more than r²SCAN's do, so it probably exaggerates differences between layers. The slab's free faces can set its gap. The melt's height is fixed by an assumed volume for each oxide, which the added thickness mostly repeats.", "note": "This is one small glass. Its step scatters from glass to glass by 0.6 to 1.2 V, depending on the layer, so only the mean of many is a prediction. A state's shares are as the DFT code divides it among the atoms, and another division would give other shares.", "zero_of_the_shifts": "The blank only adds HfO₂ to HfO₂, which should shift nothing, yet its vacuum step lies 0.26 ± 0.05 V from that of the stack with no layer, for an unknown cause. So the zero of these shifts is unsure by about that much, and those from the blank were mostly more negative than the measured ones. This layer's mean shift is negative from the blank and positive from the stack with no layer, so the calculation doesn't show which way it moves a threshold.", "threshold_shift_of_all_cells_V": {"mean": -0.005, "standard_error": 0.066, "cells": 121, "mean_from_the_stack_with_no_layer": 0.246}, "r2SCAN": {"vacuum_step_hafnia_less_silica_eV": -1.629, "slab_gap_eV": 2.873, "highest_filled_state_shares": {"O": 0.96, "Si": 0.0, "Hf": 0.02, "Sn": 0.02}, "lowest_empty_state_shares": {"O": 0.61, "Si": 0.02, "Hf": 0.03, "Sn": 0.35}, "threshold_shift_V": -0.37, "largest_force_left_eV_per_angstrom": 0.056, "dopants": {"Sn": {"effective_coordination_number": 5.06, "oxygen_bond_angstrom": 2.037, "share_of_its_oxygens_on_Si": 0.21, "share_of_its_oxygens_on_Hf": 0.62}}, "Si_O_Si_bridges": 45, "oxygens_on_one_Si": 6, "O_O_bonds": 0}, "HSE06_on_that_structure": {"vacuum_step_hafnia_less_silica_eV": -1.726, "slab_gap_eV": 3.935}, "structure_from_the_learned_potentials": {"cell_angstrom": [10.5, 10.5, 29.0], "elements": "O O O O Si O O Si O O O Si O O Si O O Si O O O O O O O O O O Si O Si O Si O O Si O Si O O O O Si O Si O O Si O O Si Si Si O O Si O O O O O Si Si O Si Si O Si Si Si O O O O O O O O O O O Hf Hf O Hf Hf O O O O O O O O O O O O O Hf O Hf O Hf O O O Hf O O O O Hf O O O O O Hf O Hf O Hf Hf Hf Hf Hf Hf Hf Hf O O O Hf Hf O O Hf O O O Hf O Hf Sn Sn O O O O O O O Sn O Sn O O Sn O Sn O O O O Sn O Sn", "tags": "101111010100111100110011010010011000100010010101010101110000000101001001112111112221212111222121222222121211122211112212112111112122122222221112111111111111111111111111", "positions_angstrom": [[0.961, 1.984, 9.648], [8.316, 8.392, 5.273], [4.914, 2.93, 12.594], [1.284, 0.136, 12.052], [1.166, 1.685, 12.575], [8.699, 5.369, 12.644], [6.318, 6.711, 5.094], [3.941, 1.88, 11.847], [1.421, 1.264, 5.348], [6.427, 0.418, 10.189], [6.534, 1.057, 5.773], [5.37, 5.598, 5.786], [3.993, 9.748, 9.912], [4.344, 5.265, 9.539], [8.927, 8.674, 12.377], [10.337, 2.383, 11.975], [9.181, 1.003, 5.415], [1.27, 0.757, 8.645], [8.224, 10.127, 12.123], [8.956, 1.14, 10.122], [0.269, 9.429, 5.549], [5.67, 9.144, 5.581], [7.851, 7.602, 11.83], [3.198, 7.49, 8.774], [2.613, 5.385, 7.389], [6.645, 5.46, 10.888], [7.86, 4.992, 7.951], [8.038, 2.604, 7.131], [5.094, 5.891, 10.873], [3.978, 0.631, 5.549], [2.709, 4.539, 6.005], [9.046, 6.082, 9.99], [3.616, 8.233, 10.16], [3.137, 3.019, 6.302], [5.168, 0.045, 7.847], [8.206, 8.943, 8.173], [1.155, 9.896, 9.518], [0.126, 0.5, 5.932], [1.202, 4.577, 5.413], [2.591, 0.856, 7.718], [2.44, 2.542, 12.033], [9.595, 8.329, 7.595], [6.825, 8.054, 5.856], [4.937, 7.506, 10.718], [2.78, 1.459, 6.218], [4.279, 1.686, 10.24], [8.992, 4.563, 5.611], [8.09, 6.075, 11.334], [10.44, 6.802, 5.621], [3.936, 0.504, 12.719], [10.389, 5.257, 6.094], [1.131, 9.355, 11.058], [3.793, 6.082, 8.23], [10.292, 8.598, 11.494], [9.445, 3.627, 9.692], [7.92, 10.494, 10.567], [3.939, 5.173, 5.117], [8.042, 10.459, 7.608], [7.034, 8.044, 7.485], [0.086, 0.824, 7.544], [4.993, 6.322, 7.187], [9.786, 8.22, 5.979], [7.77, 4.099, 6.601], [8.203, 9.113, 9.744], [9.235, 4.966, 8.82], [4.986, 0.401, 9.462], [6.305, 4.276, 5.943], [5.329, 0.082, 6.224], [10.027, 2.314, 10.366], [7.97, 1.132, 6.496], [10.423, 5.112, 7.728], [2.351, 8.292, 11.19], [5.2, 3.982, 15.403], [10.09, 1.678, 18.49], [5.807, 7.03, 23.851], [9.962, 7.008, 20.169], [4.746, 3.517, 20.249], [7.352, 3.566, 19.835], [4.83, 8.895, 18.315], [2.332, 8.847, 18.232], [8.569, 1.779, 22.089], [1.849, 8.776, 23.478], [4.436, 0.027, 22.378], [4.742, 0.073, 20.237], [9.683, 3.529, 22.378], [6.162, 5.183, 19.795], [5.848, 5.273, 21.895], [6.878, 6.222, 14.887], [10.233, 0.111, 16.392], [4.736, 6.919, 20.1], [8.249, 7.025, 23.904], [2.997, 0.026, 23.902], [3.32, 5.277, 22.09], [2.045, 3.529, 19.907], [0.556, 7.028, 23.85], [1.483, 7.085, 16.426], [5.807, 3.526, 23.853], [0.599, 8.775, 21.893], [2.997, 3.526, 23.906], [1.849, 5.276, 23.478], [8.248, 0.026, 23.902], [7.101, 8.775, 23.479], [1.532, 8.848, 14.556], [1.85, 1.774, 23.478], [2.021, 7.063, 20.04], [0.598, 5.277, 21.891], [9.959, 10.417, 20.246], [0.928, 8.785, 19.803], [5.05, 4.795, 18.131], [3.32, 1.778, 22.089], [8.571, 8.776, 22.089], [8.569, 5.277, 22.088], [8.778, 7.063, 18.397], [10.26, 3.244, 16.611], [2.356, 3.406, 16.487], [10.172, 8.737, 18.196], [8.248, 3.528, 23.905], [5.847, 1.768, 21.896], [1.022, 4.976, 16.369], [0.597, 1.768, 21.894], [3.424, 3.434, 18.364], [7.269, 0.078, 19.969], [7.1, 1.775, 23.48], [6.203, 8.791, 19.742], [3.516, 0.03, 18.553], [0.954, 5.328, 19.805], [0.957, 1.756, 19.893], [8.954, 3.4, 18.365], [4.434, 3.528, 22.382], [6.151, 1.828, 19.708], [2.997, 7.026, 23.903], [5.848, 8.774, 21.895], [2.06, 0.013, 20.094], [9.686, 0.027, 22.376], [7.1, 5.276, 23.48], [3.32, 8.776, 22.088], [0.557, 3.528, 23.847], [4.435, 7.028, 22.379], [5.807, 0.028, 23.851], [0.556, 0.027, 23.85], [2.804, 0.432, 16.192], [8.773, 0.046, 18.55], [4.325, 5.623, 12.26], [9.686, 7.027, 22.376], [2.959, 10.329, 14.296], [0.125, 8.662, 16.044], [2.753, 5.433, 14.605], [7.657, 1.774, 18.111], [4.175, 8.751, 14.433], [4.35, 6.814, 16.618], [7.659, 8.815, 18.227], [9.998, 3.6, 20.164], [2.175, 1.65, 18.24], [3.483, 7.174, 18.477], [10.246, 5.34, 18.13], [5.954, 5.482, 16.442], [2.441, 5.361, 18.222], [9.256, 8.273, 13.923], [3.01, 7.346, 15.095], [7.254, 6.935, 19.832], [8.787, 6.327, 14.425], [1.365, 1.477, 14.19], [10.417, 5.349, 14.839], [7.588, 5.306, 17.778], [4.736, 1.777, 18.258], [4.274, 4.384, 13.747], [9.149, 7.312, 16.319], [1.116, 1.679, 16.339]]}, "structure_after_r2SCAN": {"cell_angstrom": [10.5, 10.5, 29.0], "elements": "O O O O Si O O Si O O O Si O O Si O O Si O O O O O O O O O O Si O Si O Si O O Si O Si O O O O Si O Si O O Si O O Si Si Si O O Si O O O O O Si Si O Si Si O Si Si Si O O O O O O O O O O O Hf Hf O Hf Hf O O O O O O O O O O O O O Hf O Hf O Hf O O O Hf O O O O Hf O O O O O Hf O Hf O Hf Hf Hf Hf Hf Hf Hf Hf O O O Hf Hf O O Hf O O O Hf O Hf Sn Sn O O O O O O O Sn O Sn O O Sn O Sn O O O O Sn O Sn", "tags": "101111010100111100110011010010011000100010010101010101110000000101001001112111112221212111222121222222121211122211112212112111112122122222221112111111111111111111111111", "positions_angstrom": [[0.976, 1.976, 9.655], [8.316, 8.392, 5.273], [5.14, 2.759, 12.384], [1.378, 0.118, 11.916], [1.288, 1.632, 12.519], [8.832, 5.221, 12.416], [6.318, 6.711, 5.094], [4.056, 1.773, 11.719], [1.421, 1.264, 5.348], [6.457, 0.446, 10.22], [6.534, 1.057, 5.773], [5.37, 5.598, 5.786], [4.101, 9.689, 9.933], [4.34, 5.235, 9.524], [8.993, 8.607, 12.332], [10.468, 2.394, 11.985], [9.181, 1.003, 5.415], [1.27, 0.757, 8.645], [8.258, 10.055, 12.145], [8.996, 1.14, 10.202], [0.269, 9.429, 5.549], [5.67, 9.144, 5.581], [7.903, 7.526, 11.841], [3.222, 7.486, 8.786], [2.613, 5.385, 7.389], [6.693, 5.423, 10.791], [7.86, 4.992, 7.951], [8.038, 2.604, 7.131], [5.134, 5.822, 10.841], [3.978, 0.631, 5.549], [2.709, 4.539, 6.005], [9.071, 6.152, 9.903], [3.672, 8.194, 10.174], [3.137, 3.019, 6.302], [5.168, 0.045, 7.847], [8.206, 8.943, 8.173], [1.196, 9.855, 9.447], [0.126, 0.5, 5.932], [1.202, 4.577, 5.413], [2.591, 0.856, 7.718], [2.604, 2.494, 12.057], [9.595, 8.329, 7.595], [6.825, 8.054, 5.856], [4.956, 7.434, 10.759], [2.78, 1.459, 6.218], [4.261, 1.651, 10.1], [8.992, 4.563, 5.611], [8.126, 6.039, 11.236], [10.44, 6.802, 5.621], [4.083, 0.372, 12.537], [10.389, 5.257, 6.094], [1.172, 9.314, 10.975], [3.793, 6.082, 8.23], [10.318, 8.587, 11.398], [9.457, 3.648, 9.733], [7.946, 10.489, 10.601], [3.939, 5.173, 5.117], [8.042, 10.459, 7.608], [7.034, 8.044, 7.485], [0.086, 0.824, 7.544], [4.993, 6.322, 7.187], [9.786, 8.22, 5.979], [7.77, 4.099, 6.601], [8.193, 9.12, 9.747], [9.235, 4.966, 8.82], [5.037, 0.365, 9.437], [6.305, 4.276, 5.943], [5.329, 0.082, 6.224], [10.061, 2.332, 10.398], [7.97, 1.132, 6.496], [10.423, 5.112, 7.728], [2.392, 8.267, 11.18], [5.422, 3.697, 15.19], [10.467, 1.335, 18.121], [6.181, 6.67, 23.515], [10.319, 6.662, 19.854], [5.1, 3.163, 19.908], [7.687, 3.23, 19.495], [5.178, 8.53, 17.982], [2.678, 8.465, 17.898], [8.944, 1.418, 21.753], [2.224, 8.415, 23.142], [4.81, -0.333, 22.042], [5.101, -0.276, 19.884], [10.058, 3.168, 22.042], [6.496, 4.842, 19.473], [6.222, 4.913, 21.559], [7.073, 5.99, 14.611], [10.436, -0.224, 16.127], [5.08, 6.582, 19.787], [8.623, 6.664, 23.568], [3.371, -0.334, 23.566], [3.695, 4.917, 21.754], [2.386, 3.197, 19.549], [0.93, 6.668, 23.514], [1.644, 6.794, 16.053], [6.181, 3.166, 23.517], [0.973, 8.414, 21.557], [3.372, 3.166, 23.57], [2.223, 4.916, 23.142], [8.622, -0.334, 23.566], [7.476, 8.415, 23.143], [1.712, 8.591, 14.221], [2.224, 1.414, 23.142], [2.372, 6.7, 19.726], [0.972, 4.917, 21.556], [10.325, 10.08, 19.9], [1.278, 8.425, 19.466], [5.301, 4.564, 17.842], [3.694, 1.418, 21.753], [8.946, 8.416, 21.753], [8.943, 4.917, 21.752], [9.095, 6.704, 18.118], [10.511, 2.938, 16.297], [2.605, 3.056, 16.188], [10.502, 8.374, 17.873], [8.622, 3.168, 23.569], [6.222, 1.408, 21.56], [1.269, 4.657, 16.024], [0.971, 1.407, 21.558], [3.741, 3.106, 18.002], [7.62, -0.258, 19.646], [7.474, 1.414, 23.144], [6.548, 8.462, 19.416], [3.852, -0.33, 18.209], [1.283, 4.983, 19.469], [1.303, 1.404, 19.568], [9.273, 3.056, 18.048], [4.809, 3.167, 22.046], [6.488, 1.479, 19.364], [3.372, 6.666, 23.567], [6.222, 8.414, 21.559], [2.413, -0.351, 19.741], [10.06, -0.333, 22.04], [7.474, 4.916, 23.144], [3.694, 8.416, 21.752], [0.931, 3.168, 23.512], [4.81, 6.668, 22.043], [6.182, -0.333, 23.515], [0.93, -0.334, 23.514], [3.034, 0.075, 15.924], [9.117, -0.306, 18.216], [4.446, 5.477, 12.255], [10.06, 6.667, 22.04], [3.143, 10.032, 14.028], [0.3, 8.354, 15.694], [2.868, 5.108, 14.425], [8.002, 1.422, 17.795], [4.348, 8.442, 14.058], [4.579, 6.529, 16.26], [7.993, 8.474, 17.925], [10.347, 3.219, 19.833], [2.526, 1.309, 17.936], [3.827, 6.809, 18.173], [10.522, 4.997, 17.829], [6.207, 5.22, 16.157], [2.72, 5.049, 17.851], [9.441, 8.103, 13.822], [3.198, 7.062, 14.785], [7.596, 6.59, 19.54], [8.988, 6.065, 14.213], [1.511, 1.282, 14.083], [10.569, 4.996, 14.55], [7.848, 4.99, 17.465], [5.068, 1.445, 17.912], [4.386, 4.081, 13.6], [9.374, 6.965, 16.06], [1.334, 1.349, 16.144]]}, "run_times": ["melt and quench of 2 cells with the learned potential PET-MAD, 64 runs (168 atoms): 2,210 to 6,397 s each on 4 vCPUs (AMD EPYC, Intel Xeon).", "r²SCAN relaxation, 126 runs (168 atoms): 108 to 1,826 s each on 16 vCPUs (AMD EPYC, Intel Xeon).", "HSE06 single point, 4 runs (168 atoms): 455 to 894 s each on 16 vCPUs (AMD EPYC, Intel Xeon)."]}